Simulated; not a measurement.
{"formula": "Sr2PdPtO6", "space_group": "R-3", "property": "spin–orbit splittings at the band edges", "method": {"name": "r²SCAN with spin–orbit coupling", "program": "dft", "known_error": "In our tests on 11 semiconductors with no atom heavier than tellurium, r²SCAN's split-off energies were typically 5% under the measured ones (in Carrier and Wei, arXiv:cond-mat/0403409), while its gaps are usually too narrow, and its spin splittings have had only one test against measurement (Sakano et al., arXiv:1205.3005)."}, "notes": ["The bands, and so the gap, were made self-consistent with spin–orbit coupling, with no atom moved.", "The crystal has an inversion, which with time reversal keeps every level twofold, so no band's spins are split.", "Coordinates of k are in the reciprocal axes of the conventional cell."], "caution": "The crystal's structure or ground state is in some doubt; see the notes after the results.", "structure": {"cell": {"a": 5.715, "c": 13.176}, "sites": [["Sr", "6c", 0, 0, 0.2501], ["Pd", "3a", 0, 0, 0], ["Pt", "3b", 0, 0, 0.5], ["O", "18f", 0.0026, 0.4229, 0.2498]], "relaxed_in": "r²SCAN", "starting_structure": "a calculated one from the Alexandria database"}, "values": {"r²SCAN_gap_without_the_coupling_eV": 0.4, "r²SCAN_gap_with_the_coupling_eV": 0.44, "valence_top_at": "near k = (0.59, −0.32, 0.98)", "conduction_bottom_at": "Γ", "valence_spin_splitting_meV": 0, "valence_spin_splitting_coefficient_α_eV_Å": 0, "conduction_spin_splitting_meV": 0, "conduction_spin_splitting_coefficient_α_eV_Å": 0}, "ground_state": {"method": "r²SCAN", "program": "dft", "energy_above_hull_meV_per_atom": 55, "magnetic_order": "none"}, "notes_on_the_results": {"notes": ["Without the coupling, neither edge is a threefold level that lies clear of the other bands, so no split-off energy is given.", "The remaining notes are on the crystal's structure and ground state.", "The crystal's relaxation began in space group R3 with 10 atoms in the primitive cell, and ended within 0.03 Å of the higher symmetry of space group R-3.", "In r²SCAN, a gap as narrow as this crystal's is often half the real one, or less."]}, "run_times": {"this_property": ["r²SCAN+SOC single point with band energies (10 atoms, 5×5×5 k-mesh, with a search for the band edges over many further k-points): 11 s on 16 vCPUs (AMD EPYC)."]}}